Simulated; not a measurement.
{"film": "amorphous In–Ga–Zn oxide (In:Ga:Zn = 1:3:6)", "defect": "an oxygen vacancy", "method": "Plane-wave PAW DFT in VASP 6.6.1, with the potentials In_d, Ga_d_GW, Zn, O and H, at 450 eV, in a periodic amorphous cell of about 72 metal atoms, made self-consistent at the one k-point (¼, ¼, ¼). Each run begins with a rough one in PBEsol, which in a charged cell gives a BRMIX warning, as it starts from neutral atoms. Every run is a single point at a structure that r²SCAN relaxed in our DFT code, in a cell that a learned potential had quenched. A defect's structure is a minimum from a search about one site. It needn't be the lowest there, nor its charge the stable one. The cell has one defect for about 100 O, and a uniform background cancels any charge. Its O are matched to the perfect film's by the least movement, which also names any vacant site, and a distance from the defect is from the nearest of that site and its H. r²SCAN and LAK are meta-GGAs, and HSE06 is a screened hybrid. A quadrupole coupling, as NMR sees it, is C_Q = eQV_zz/h, where V_zz is the largest principal value in size of the electric field gradient at the nucleus, with the atoms at rest and no spin. η is that tensor's asymmetry, from 0 to 1, and near 1 the sign of C_Q means little. Q is 2.85783 for ²H, −25.58 for ¹⁷O, 772 for ¹¹⁵In, 107 for ⁷¹Ga and 122 for ⁶⁷Zn, in mb (Pyykkö, Mol. Phys. 116, 1328, 2018), the last good to 8%. The cores are frozen, so their polarisation is left out. The atoms described are any H, any hydroxyl's O, the nearest metal to any H on metal and, where electrons are trapped, the nearby metal or pair of metals whose spheres gain most s electrons in r²SCAN. Beside an H, those must also match the metals that hold the electrons in our DFT code. If that leaves no O or no metal, the most changed one is added, which is that within 4 Å whose 1s level the defect moves most, up or down. In, Ga and Zn count as bonded to O within 2.65, 2.35 and 2.5 Å, and to H within 2.45, 2.2 and 2.25, and H to O within 1.3.", "film's_making": "The film is modelled by 8 cubic, periodic and stoichiometric cells of 154 atoms, with no surface and no hydrogen of their own. A learned potential cooled each from a melt, at 10 K/ps from 1,900 to 700 K, at no pressure. r²SCAN relaxed the cells to zero pressure, though a cube keeps a shear stress of about 1 GPa, and aged them: it put a vacancy (neutral, and +2) or a proton at each O, or a hydride beside each metal atom, relaxed, undid that and relaxed again, and kept any form that was over 0.04 eV lower with no O–O or metal–metal bond. A wider search can still find lower ones. A sputtered or ALD film isn't made so, and its structure may differ.", "known_errors": "Against PySCF's r²SCAN with all electrons in 11 small molecules, the gradients at In, Ga and Zn were on average 10 to 12% too small with the usual potentials, and 2 to 4% with semicore ones, which free the next s and p shells. With either they were about 4% too small at O, and 3% too large at H. In four cells of amorphous InGaZnO₄, semicore potentials raised In's by 10%, Ga's by 9% and Zn's by 4%. No value here is corrected for that. In five defects' cells with the usual potentials, a cutoff of 600 eV or four k-points moved an element's in r²SCAN by under 1% on average. No larger cell was tried, and no second code has repeated a film.", "lab_check": "Against seven measured couplings of Zn, Ga and O in crystalline oxides and hydroxides, r²SCAN's median miss was 20%, which misses our bar of 15%, LAK's 20% and HSE06's 18%. r²SCAN's were 20 to 26% too small at three Ga, 43% at the one Zn, and up to 17% too large at three O. With semicore potentials, which we tried afterwards, its median miss was 18%. We found none at In or H, or in a film.", "series": "Quadrupole couplings: oxygen vacancies in amorphous In–Ga–Zn oxide (In:Ga:Zn = 1:3:6)", "cell": {"name": "cell 3, site 132", "atoms_with_no_defect": "In7 Ga21 Zn42 O84", "side_Å": 12.53, "film's_density_g/cm³": 5.44}, "charge": "+2", "metals_about_the_vacant_site_in_the_perfect_film": "Ga2Zn", "atoms_within_4_Å_of_the_defect_or_described_below,_by_their_numbers_in_this_cell,_xyz_in_Å": "the vacant site: 0.00 0.00 0.00; O 94: 0.65 1.03 1.32; Ga 10: 1.20 1.31 -0.43; Zn 59: 0.75 -0.95 1.55; O 101: 1.68 0.05 -1.60; O 106: -0.54 -2.45 0.49; Ga 27: -2.11 -1.72 -0.22; O 97: -0.06 2.50 -1.18; O 77: -2.72 -0.26 0.68; O 108: 2.13 -1.93 0.59; Zn 36: 0.96 -2.75 -0.84; O 78: -0.48 -1.02 3.01; O 122: -1.99 -1.55 -2.01; Zn 40: -2.33 -0.27 2.57; Zn 33: -1.96 2.46 -1.56; O 92: 2.57 2.47 0.17; O 116: 0.73 -2.35 -2.72; Zn 29: 3.29 -1.07 -1.41; In 5: 0.98 3.15 1.75; In 6: 1.25 -0.29 -3.59", "about_this_form": ["The film doesn't go back once this defect is undone, so its changes include a lasting rearrangement."], "nuclei": [{"nucleus": "¹⁷O of atom 122", "is": "the most changed O within 4 Å", "neighbours_(and_how_many_O_each_metal_has)": "Ga at 1.80 Å (4 O), Ga at 1.85 Å (4 O), Zn at 2.06 Å (4 O)", "from_the_defect_Å": 3.22, "in_the_perfect_film": "Ga at 1.87 Å (4 O), Ga at 1.91 Å (4 O), Ga at 1.91 Å (4 O)", "moved_from_there_Å": 0.65, "in_the_perfect_film_in_r²SCAN": {"C_Q_MHz": 5.63, "η": 0.35}, "C_Q_MHz": {"r²SCAN": 5.29, "LAK": 4.87, "HSE06": 5.51}, "η": {"r²SCAN": 0.91, "LAK": 0.93, "HSE06": 0.93}}, {"nucleus": "¹¹⁵In of atom 5", "is": "the most changed metal within 4 Å", "neighbours": "O at 2.10, 2.12, 2.16, 2.19 and 2.35 Å; nearest metal Ga at 2.87 Å", "from_the_defect_Å": 3.74, "in_the_perfect_film": "O at 2.11, 2.11, 2.12, 2.20 and 2.24 Å; nearest metal Zn at 3.13 Å", "moved_from_there_Å": 0.15, "in_the_perfect_film_in_r²SCAN": {"C_Q_MHz": -164, "η": 0.9}, "C_Q_MHz": {"r²SCAN": -125, "LAK": -122, "HSE06": -134}, "η": {"r²SCAN": 0.67, "LAK": 0.68, "HSE06": 0.69}}], "other_atoms_within_4_Å": {"columns": "the atom (and its neighbours), its distance from the defect in Å, C_Q in MHz in the perfect film in r²SCAN, the same here in r²SCAN, LAK and HSE06, and η here in r²SCAN", "rows": ["O 94 (InGaZn, was InZn2) 1.80 4.57 5.79 5.39 6.04 0.66", "Ga 10 (4 O) 1.82 19.4 -22.2 -22.3 -23.2 0.12", "Zn 59 (4 O) 1.97 -18.1 37.0 37.7 37.5 0.67", "O 101 (InGaZn) 2.32 4.17 4.88 4.51 5.11 0.83", "O 106 (Ga2Zn2, was Ga2Zn) 2.56 5.40 -3.19 -3.15 -3.28 0.82", "Ga 27 (4 O) 2.73 18.5 21.4 21.4 22.4 0.31", "O 97 (Ga2Zn) 2.77 5.57 5.92 5.57 6.14 0.05", "O 77 (GaZn2) 2.81 3.82 3.76 3.56 3.87 0.90", "O 108 (InZn4, was Zn4) 2.93 2.51 2.34 2.31 2.37 0.76", "Zn 36 (4 O) 3.03 16.7 -19.8 -20.1 -20.7 0.92", "O 78 (Zn4) 3.22 -2.80 1.57 1.51 1.61 0.62", "Zn 40 (4 O) 3.48 18.8 21.2 21.4 21.4 0.90", "Zn 33 (4 O) 3.51 31.7 28.3 28.8 28.9 0.65", "O 92 (InGaZn2) 3.56 2.81 2.57 2.48 2.64 0.15", "O 116 (InGaZn2) 3.67 1.96 2.19 2.13 2.19 0.55", "Zn 29 (5 O) 3.74 29.3 32.0 32.7 32.2 0.31", "In 6 (6 O) 3.81 -299 -186 -184 -196 0.30"]}, "run_times": ["r²SCAN ground state, with core levels and field gradients, in VASP, 2 runs (153 to 154 atoms): 355 to 570 s each on 16 vCPUs (AMD EPYC, Intel Xeon).", "LAK ground state, with core levels and field gradients, in VASP (153 atoms): 786 s on 16 vCPUs (AMD EPYC).", "HSE06 ground state, with core levels and field gradients, in VASP (153 atoms): 2,607 s on 16 vCPUs (AMD EPYC)."]}